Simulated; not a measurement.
{"formula": "NiInO3", "space_group": "Pnma", "property": "magnetic moments under pressure", "method": {"name": "r²SCAN+U (U = 2.4 eV on Ni), from cells of slightly less and more volume with the shape and atoms relaxed, at 0 K", "program": "dft", "known_error": "In our tests of r²SCAN on three strongly magnetic metals, the net moment's fall with pressure was within 12% of the measured one in two of them, but three times too small in YFe₂, and in 29 crystals whose d ln m/d ln V was 1 or more, another meta-GGA found no magnetic order in half, and typically differed by a factor of two in the rest."}, "notes": ["The remaining notes are on the crystal's structure and ground state.", "r²SCAN+U can choose the wrong magnetic order, or give one to a crystal that really has none."], "caution": "Some of these results are doubtful; see the notes after them.", "values": {"hydrostatic_bulk_modulus_GPa": 183}, "structure": {"cell": {"a": 5.315, "b": 7.514, "c": 5.09}, "sites": [["Ni", "4a", 0, 0, 0], ["In", "4c", 0.0649, 0.25, 0.4771], ["O", "4c", 0.4488, 0.25, 0.6222], ["O", "8d", 0.199, 0.5655, 0.6976]], "relaxed_in": "r²SCAN+U (U = 2.4 eV on Ni)", "starting_structure": "a calculated one from the Alexandria database"}, "ground_state": {"method": "r²SCAN+U", "program": "dft", "energy_above_hull_meV_per_atom": 68, "magnetic_order": "ferromagnetic"}, "notes_on_the_results": {"notes": ["With 2% less and more volume (steps of 0.02 in ln V), and the shape and atoms relaxed, in the same magnetic order, the pressure changes by +3.89 and −3.45 GPa, which is a bulk modulus of 183 GPa. Each 1% of volume changes a by 0.19%, b by 0.60% and c by 0.21%.", "The integral of the spin density's size, which is 0.30 μB per atom, changes by −2.52% when squeezed and by +2.61% when stretched, so d ln m/d ln V is 1.28. The net moment doesn't change.", "Its elastic constants didn't settle whether the structure is mechanically stable, and these results are for it with its symmetry kept.", "The remaining notes are on the crystal's structure and ground state.", "The crystal comes out as a metal with its U, which suits insulators: a U favours moments, and an order of charges or orbitals that would open a gap can be missed."]}, "run_times": {"this_property": ["r²SCAN+U relaxation in a fixed cell, 6 runs (20 atoms, 420 k-points, spin-polarised): from 39 s (2 steps) to 55 s (4 steps) on 16 vCPUs (AMD EPYC), summing to 4.8 min."]}}